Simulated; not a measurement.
{"formula": "La2YSb3", "space_group": "P-3m1", "property": "optical response and colour of a metal", "method": {"name": "r²SCAN+rVV10", "program": "dft", "known_error": "In our tests on 21 metals, its reflectance near 633 nm missed the measured one by 4 percentage points in the median, but by 19 to 28 in copper, TiN and AuAl₂, and in an earlier test by 38 in VN."}, "notes": ["The spectrum is that of independent particles, without local fields or spin–orbit coupling. The free electrons' damping isn't calculated, but taken as 0.1 eV. The transitions between bands are smeared by 0.1 eV, and their lifetimes, which would smooth peaks and dips, are left out.", "A reflectance is a flat surface's at normal incidence, and the colour is that of its mirror reflection in daylight. They and ε are means over polarisations. The film is free-standing and has that mean ε, and the sunlight is AM1.5G. The sphere is far smaller than the wavelength, and a value for a range is a mean over photon energy.", "r²SCAN+rVV10 misplaces the f levels of La, so the transitions from or to them are unreliable."], "caution": "Some of these results are doubtful; see the notes after them.", "structure": {"cell": {"a": 4.539, "c": 11.104}, "sites": [["La", "2d", "1/3", "2/3", 0.3271], ["Y", "1a", 0, 0, 0], ["Sb", "1b", 0, 0, 0.5], ["Sb", "2d", "1/3", "2/3", 0.845]], "relaxed_in": "r²SCAN+rVV10", "starting_structure": "a calculated one from the Open Quantum Materials Database"}, "values": {"unscreened_plasma_energy_of_free_electrons_eV": null, "polarisation_of_plasmon_and_onset": "none, as they are those of the mean ε", "lowest_plasmon_eV": null, "interband_onset_eV": null, "reflectance_percent": {"450 nm": 38, "550 nm": 38, "633 nm": 37, "650 nm": 37}, "permittivity_at_633_nm": {"ε1": 9.0, "ε2": 10}, "interband_ε2": {"0.5 eV": 1.2, "0.75 eV": 9.3, "1 eV": 12, "1.25 eV": 14, "1.5 eV": 12, "2 eV": 10, "3 eV": 11, "5 eV": 9.9}, "colour_CIELAB": {"L*": 68, "a*": 0, "b*": 0, "C*": 0}, "sunlight_absorbed_by_an_opaque_piece_percent": 61, "daylight_through_a_10_nm_film_percent": 37, "width_of_hyperbolic_range_eV": 0.0, "absorption_of_a_small_sphere_in_water_um2_per_um3": {"400 to 700 nm": 12, "700 to 1350 nm": 4.8}, "mean_interband_ε2_from_800_to_2500_nm": 10}, "ground_state": {"method": "r²SCAN+rVV10", "program": "dft", "energy_above_hull_meV_per_atom": 6, "magnetic_order": "none"}, "notes_on_the_results": {"notes": ["In this method it is a semimetal, whose few free carriers depend on how the Fermi level is smeared. Their plasma energy comes out about 1.4 eV, which is too rough to count as a value, and the plasmon gets none either.", "Up to 8 eV, the mean ε₂ of the transitions between bands has local peaks of 14 at 1.2 eV, 12 at 3.6 eV and 6.6 at 6.6 eV. It is already over 1 at 0.3 eV, the lowest energy that is looked at, so no onset is given.", "The absorption of a small sphere of it in water has no strong, clear peak between 0.5 and 5 eV, but rises to 46 μm² per μm³ by 5 eV. The sphere's plasmon needs ε₁ near −3.5 and a small ε₂.", "From 5.05 eV to 5.37 eV, ε₁ is negative for one polarisation and positive for another. But to count as hyperbolic it has to be larger in size than ε₂ in both, and no such range is 0.05 eV wide. Within that stretch it comes nearest at 5.32 eV, where ε is −0.60 + 9.1i across c and 0.63 + 9.6i along c."]}, "run_times": {"this_property": ["r²SCAN+rVV10 single point with independent-particle optics (6 atoms, 400 k-points, 123 bands, k·p interpolation between the k-points): 63 s on 4 vCPUs (AMD EPYC)."]}}